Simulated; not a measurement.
{"formula": "Pd3Cd", "space_group": "I4/mmm", "property": "electric field gradients and quadrupole couplings", "method": {"name": "r²SCAN", "program": "our DFT code", "known_error": "In our tests on 74 crystals, 83 quadrupole couplings of various elements lay typically 10% from the measured ones, and within 25% four times in five, though small ones can be far off."}, "notes": ["The gradients are for atoms at rest. Vzz is the tensor's principal value of largest size. A coupling is the size of eQVzz/h, for the isotope's tabulated quadrupole moment Q (Stone, IAEA, INDC(NDS)-0833, 2021). A site's number counts its element's sites in the structure's order."], "caution": "Some of these results are doubtful; see the notes after them.", "values": {"sites": {"Pd1": {"Vzz_1e21_V_per_m2": -3.75, "asymmetry": 0.0, "Vzz_axis": "along c", "isotope": "105Pd", "quadrupole_coupling_size_MHz": 59.9, "highest_NQR_line_MHz": 18.0}, "Pd2": {"Vzz_1e21_V_per_m2": -0.33, "asymmetry": 0.0, "Vzz_axis": "along c", "isotope": "105Pd", "quadrupole_coupling_size_MHz": 5.34, "highest_NQR_line_MHz": 1.6}, "Cd": {"Vzz_1e21_V_per_m2": 0.13, "asymmetry": 0.0}}}, "structure": {"cell": {"a": 3.999, "c": 7.936}, "sites": [["Pd", "2a", 0, 0, 0], ["Pd", "4d", 0, 0.5, 0.25], ["Cd", "2b", 0, 0, 0.5]], "relaxed_in": "r²SCAN", "starting_structure": "a calculated one from the Materials Project"}, "ground_state": {"method": "r²SCAN", "program": "our DFT code", "energy_above_hull_meV_per_atom": 0, "magnetic_order": "none"}, "notes_on_the_results": {"notes": ["By Löwdin's projections, Pd1's d orbitals hold 9.49 electrons, and dxy + dx²−y² − (dxz + dyz)/2 − dz² is 0.00, with z along the axis of Vzz; Pd2's d orbitals hold 9.50 electrons, and dxy + dx²−y² − (dxz + dyz)/2 − dz² is −0.05, with z along the axis of Vzz. These counts move charge from anions to cations, so they compare only between sites with like neighbours, and to about 0.03 electron. A positive imbalance makes Vzz more positive, but uneven p orbitals, which aren't counted, often outweigh it.", "The gradient at Pd1 and Pd2 is what is left of large parts that cancel. In our repeats of gradients over 0.3 × 10²¹ V/m² that passed our other checks, our DFT code's and VASP's sizes differed by over a quarter at 3 of 36 sites of Pd and 12 of 55 of Pt.", "At Cd, a coarser mesh of k-points may change the gradient by up to a quarter, or by 0.04 × 10²¹ V/m² where it is small.", "The remaining notes are on the crystal's structure and ground state.", "Learned potentials relaxed some other structures of this formula and put them higher, and DFT didn't calculate them, so one may still be lower."]}, "run_times": {"this_property": ["Our DFT code, r²SCAN single point with electric field gradients (4 atoms, 16,000 k-points): 9 s on 16 vCPUs (AMD EPYC).", "Our DFT code, r²SCAN single point with electric field gradients (4 atoms, 6,615 k-points): 16 s on 4 vCPUs (AMD EPYC).", "Our DFT code, r²SCAN single point (4 atoms, 3,456 k-points): 13 s on 4 vCPUs (AMD EPYC).", "Together these used 4.3 vCPU-minutes."]}}